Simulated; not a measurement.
{"formula": "PtCu2Au3", "space_group": "C2/m", "property": "plasma frequency and Fermi velocity", "method": {"name": "r²SCAN", "program": "The DFT code and BoltzTraP2 26.3.1", "known_error": "In our tests on 28 metals, its plasma frequencies missed the measured ones by 13% in the median and were mostly too high, most of all in the magnets Fe and FeSn, at 1.7 and 2.6 times the measured."}, "notes": ["BoltzTraP2 interpolated the bands from 14102 irreducible k-points. The sums over the Fermi surface are at 300 K, without spin–orbit coupling. The plasma frequency is Drude's, unscreened. All electrons are taken to have one mean free path λ, which isn't calculated. Correlations that make electrons heavier are left out."], "caution": "The crystal's structure or ground state is in some doubt; see the notes after the results.", "values": {"plasma_frequency_eV": 5.69, "rms_fermi_velocity_1e5_m_per_s": 7.79, "resistivity_times_mean_free_path_1e-16_ohm_m2": 12.8, "lowest_plasma_frequency_eV": 5.49, "highest_plasma_frequency_eV": 5.94, "resistivity_times_mean_free_path_along_best_axis_1e-16_ohm_m2": 11.4, "resistivity_times_mean_free_path_along_worst_axis_1e-16_ohm_m2": 14.5}, "structure": {"cell": {"a": 12.092, "b": 3.982, "c": 8.548, "beta": 117.19}, "sites": [["Pt", "4i", 0.1235, 0, 0.1005], ["Cu", "4i", 0.2221, 0, 0.8911], ["Cu", "4i", 0.4578, 0, 0.114], ["Au", "4i", 0.0313, 0, 0.3511], ["Au", "4i", 0.2963, 0, 0.6372], ["Au", "4i", 0.3711, 0, 0.3553]], "relaxed_in": "r²SCAN", "starting_structure": "a calculated one from the Alexandria database"}, "ground_state": {"method": "r²SCAN", "program": "dft", "energy_above_hull_meV_per_atom": 38, "magnetic_order": "none"}, "notes_on_the_results": {"notes": ["The plasma frequency is 5.94 eV at 2° from the normal to the bc plane, 5.61 along b and 5.49 at 2° from c, with a root mean square of 5.69. On their own k-mesh, these sums have 0.31 states per eV and atom at the Fermi level.", "The resistivity times λ is 11.4 × 10⁻¹⁶ Ω m² at 4° from the normal to the bc plane, 13.0 along b and 14.5 at 4° from c, with a harmonic mean of 12.8.", "The remaining notes are on the crystal's structure and ground state.", "The crystal's relaxation moved far from the starting structure.", "The crystal's relaxation began in space group P-1 with 12 atoms in the primitive cell, and ended within 0.03 Å of the higher symmetry of space group C2/m."]}, "run_times": {"this_property": ["r²SCAN single point with band energies, 34 runs (12 atoms, 280 k-points): from 30 s to 94 s (both of those: bands at 693 k-points) on 16 vCPUs (Intel Xeon), summing to 32 min.", "BoltzTraP2, band interpolation and Boltzmann transport, 3 runs (12 atoms, 7 bands): from 12 s (242 irreducible k-points) to 22 s (1,726 irreducible k-points) on 4 vCPUs (AMD EPYC), summing to 48 s.", "BoltzTraP2, band interpolation and Boltzmann transport, 2 runs (12 atoms, 7 bands): 66 s (4,852 irreducible k-points) and 9.6 min (14,102 irreducible k-points) on 32 vCPUs (Intel Xeon).", "Together these used 14 vCPU-hours."]}}